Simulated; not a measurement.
{"step": "CH3CCHC* → CH2CCHC* + H*", "face": "Co(0001)", "about": "Part of a network of reactions for the thermal atomic layer deposition of Co on itself. The slab was cut from the crystal at rev-vdW-DF2's lattice (a = 2.478, c = 4.003 Å), and is 6.0 Å thick, with its lowest 50% of atoms held. It's a magnet in rev-vdW-DF2, with up to 1.7 μB on an atom, and the learned potentials that proposed its structures take no spin. In rev-vdW-DF2's tests of this slab with Cl, CO and an adatom, a finer k-mesh than the energies' moved an energy of adsorption by up to 0.02 eV (1.2%), a wider cell (where the site was the same) by 0.01 eV (0.7%), and more held layers by 0.02 eV (0.9%), where the percentages are of those energies' mean size. r²SCAN+rVV10 makes the clean slab a stronger magnet than rev-vdW-DF2 does (1.80 μB an atom against 1.67), and can stand apart on it: counted from CH₄ and H₂, it puts a C atom 0.67 eV higher, against at most 0.13 on the pure metals without spin.", "method": "Plane-wave PAW DFT in our DFT code. rev-vdW-DF2 made the structures and vibrations, from starts that learned potentials proposed, and r²SCAN+rVV10, optB88-vdW and RPBE are single points on those structures. optB88-vdW is close kin to rev-vdW-DF2, so their agreement shows little, and RPBE has no dispersion, so it binds large fragments too weakly. A star marks what is adsorbed. Each fragment is alone in its cell on a clean face, where a film that grows is crowded and rough. Energies are electronic, with no zero-point energy unless they say so. The slab is Co64, with its lowest 32 atoms held, in a cell of 0.85 nm² by 22.5 Å, with a dipole correction. Its k-mesh is 2×2 shifted for structures and 3×3 shifted for energies, which are extrapolated from a Gaussian smearing of 0.2 eV. Each energy had a search for lower electronic states. rev-vdW-DF2's also tested for a magnet, and the other methods have spin only where it found one. Wavenumbers are with the slab held still, so by the reduced mass the stretch of a bond to one of its atoms is too low, by up to about half where that atom is much the lighter. Reactants and products are each at their lowest found, and apart, from runs that aren't among those timed here. Atoms count as bonded within 1.22 times the sum of their covalent radii plus 0.1 Å, and hollows of different stacking aren't told apart.", "search": "The learned potential PET-MAD began 18 scans and 40 guesses with the bonds half made, and refined the lowest, which it also tried at 24 other places. Another learned potential climbed from 32 copies of the lowest tops. DFT tried 2 of the lowest paths, and a lower one may exist. Moves between sites and conformers are taken to be faster than the step. One calculator jumped between all these structures, which is the likely cause of any warning on its trajectory's energy.", "known_errors": ["Against 15 barriers of small molecules on Ru, Rh, Ir and NiAl, derived from measurements (three are those of functionals that match molecular beams, one of them RPBE), the mean absolute error was 0.41 eV (46% of the mean size) in rev-vdW-DF2, 0.50 (55%) in r²SCAN+rVV10, 0.35 (39%) in optB88-vdW and 0.16 (18%) in RPBE. On average rev-vdW-DF2 put the 7 from the gas 0.56 eV (77%) too low, the 5 splittings on the surface 0.29 eV (31%) too low and the 3 recombinations 0.28 eV (22%) too high. In rev-vdW-DF2, 29 differences between them of over 0.2 eV (0.87 on average) were 58% off, and 86% had the right sign. So rev-vdW-DF2 missed our pass mark (0.2 eV and 25%, with differences under 50% off and 85% right in sign). RPBE met it. Trends between faces are barely tested. No measured case had a halogen, a precursor or a large ligand, or was on Mo or a silicide.", "A random 162 steps were searched again on PET-MAD alone, about three times as hard and from another seed. In rev-vdW-DF2 its top was over 0.1 eV lower (about 14% of a typical barrier) in 24, and that much higher in 11. Only 10 of the lower ones were converged saddles that lead to the products, and those were at most 0.5 eV lower.", "As a test of the program alone, VASP made r²SCAN+rVV10 single points on the same structures for 1099 steps of smaller fragments without spin. Its barriers differed from our DFT code's by a mean 0.004 eV (0.6% of their mean size), and by at most 0.03."], "outcome": "The top is a saddle that was converged on DFT's forces, with a negative curvature along its mode. DFT relaxations from its two sides gave the structures before and after it. Those could stop at 0.05 eV/Å, so either may be a shelf and no true minimum.", "top_above_the_reactants_eV": {"rev-vdW-DF2": 0.43, "r²SCAN+rVV10": 0.57, "optB88-vdW": 0.52, "RPBE": 0.6, "range": "0.17 eV, 32% of their mean size (0.14 eV without RPBE)"}, "reaction_energy_eV": {"rev-vdW-DF2": -0.03, "r²SCAN+rVV10": 0.05, "optB88-vdW": 0.03, "RPBE": 0.14, "range": "0.17 eV, of values near zero (0.08 eV without RPBE)", "signs": "too near zero to tell"}, "rates": {"about": "By transition-state theory, at kT/h over the highest in free energy of the top and the two sides, with no tunnelling, diffusion or count of equivalent paths. Where two fragments meet, a constant is per site, and is to be multiplied by both coverages. The adsorbate's atoms vibrate harmonically on a rigid slab, with imaginary modes and those under 50 cm⁻¹ raised to that, which understates the entropy of what is loosely bound.", "°C": [200, 300, 400], "forward": {"rev-vdW-DF2_zero_point_change_to_the_top_eV": -0.14, "rev-vdW-DF2_prefactor_over_the_top_at_300_°C_per_s": "2.7e+12", "log10_rate_constant_per_s": {"rev-vdW-DF2": [9.3, 9.9, 10.3], "r²SCAN+rVV10": [7.8, 8.6, 9.2], "optB88-vdW": [8.3, 9.1, 9.6], "RPBE": [7.5, 8.4, 9.0], "range": [1.8, 1.5, 1.3], "range_without_RPBE": [1.5, 1.3, 1.1]}}, "backward": {"rev-vdW-DF2_zero_point_change_to_the_top_eV": -0.01, "rev-vdW-DF2_prefactor_over_the_top_at_300_°C_per_s": "9.4e+12", "log10_rate_constant_per_s": {"rev-vdW-DF2": [8.1, 9.0, 9.7], "r²SCAN+rVV10": [7.5, 8.5, 9.2], "optB88-vdW": [7.8, 8.7, 9.4], "RPBE": [8.1, 9.0, 9.7], "range": [0.6, 0.5, 0.5], "range_without_RPBE": [0.6, 0.5, 0.5]}}}, "in_rev-vdW-DF2": {"apart": {"CH3CCHC*": "C to 3 Co (×2); C to 1 Co", "CH2CCHC*": "C to 3 Co (×2); C to 1 Co (×2)", "H*": "H to 3 Co"}, "along_the_path": {"before": {"eV_against_the_top_on_the_structures_mesh": -0.42, "parting_C5–H8_Å": 1.12, "bonded": "C to 3 Co (×2); C to 1 Co"}, "top": {"eV_against_the_top_on_the_structures_mesh": 0.0, "parting_C5–H8_Å": 1.56, "bonded": "C to 3 Co (×2); C to 1 Co (×2); H to 1 Co"}, "after": {"eV_against_the_top_on_the_structures_mesh": -0.34, "parting_C5–H8_Å": 2.33, "bonded": "C to 3 Co (×2); C to 1 Co (×2); H to 3 Co"}}, "at_the_top": {"bonds_to_the_slab_Å": {"C1–Co(s)": [1.85, 1.85, 1.92], "C2–Co(s)": [2.07], "C4–Co(s)": [1.95, 2.14, 2.17], "C5–Co(s)": [2.09], "H8–Co(s)": [1.57]}, "own_bonds_Å": {"C1–C2": 1.42, "C2–H3": 1.1, "C2–C4": 1.45, "C4–C5": 1.47, "C5–H6": 1.1, "C5–H7": 1.09}, "bader_charge_e": -0.98, "bader_charges_e": {"C1": -0.52, "C2": -0.08, "H3": 0.05, "C4": -0.31, "C5": -0.12, "H6": 0.04, "H7": 0.05, "H8": -0.09}, "work_function_eV": {"clean": 5.21, "with_it": 4.59}, "d_band_centre_of_the_bonded_atoms_when_clean_eV": -1.39, "moment_of_the_cell_μB": {"clean": 106.89, "with_it": 103.4}, "largest_move_of_a_slab_atom_Å": 0.13, "wavenumbers_cm-1": "943i 161 219 263 328 359 408 434 481 523 586 808 847 957 1058 1066 1136 1200 1279 1404 1681 2949 2984 3036", "structure_Å": "C1 0.00 0.00 1.17; C2 0.27 1.13 1.99; H3 -0.35 1.38 2.86; C4 1.32 2.02 1.55; C5 1.47 3.34 2.18; H6 0.67 3.62 2.88; H7 2.46 3.59 2.55; H8 1.33 4.62 1.31; Co(s) -1.31 -0.72 0.08; Co(s) 1.24 -0.74 0.01; Co(s) -0.11 1.51 -0.01; Co(s) 2.46 1.44 0.08; Co(s) 1.21 3.61 0.12"}}, "run_times": ["a search for a fragment's poses with the learned potential PET-MAD (72 atoms): 541 s on 16 vCPUs (Intel Xeon).", "a search for a step's saddles with the learned potential PET-MAD (72 atoms): 333 s on 16 vCPUs (AMD EPYC).", "rev-vdW-DF2 search for a saddle and its ends in our DFT code, with the learned potential PET-MAD choosing the steps (72 atoms): 628 s on 16 vCPUs (AMD EPYC).", "rev-vdW-DF2 relaxation of a slab in our DFT code (64 atoms): 82 s on 16 vCPUs (Intel Xeon).", "rev-vdW-DF2 single point on a slab in our DFT code, with a search for lower electronic states, 3 runs (64 to 72 atoms): 138 to 294 s each on 16 vCPUs (Intel Xeon).", "r²SCAN+rVV10 single point on a slab in our DFT code, with a search for lower electronic states, 2 runs (64 to 72 atoms): 241 to 312 s each on 16 vCPUs (AMD EPYC).", "optB88-vdW single point on a slab in our DFT code, with a search for lower electronic states, 2 runs (64 to 72 atoms): 179 to 277 s each on 16 vCPUs (AMD EPYC, Intel Xeon).", "RPBE single point on a slab in our DFT code, with a search for lower electronic states, 2 runs (64 to 72 atoms): 124 to 400 s each on 16 vCPUs (AMD EPYC, Intel Xeon).", "searches for saddles and their ends with a learned potential, and not DFT (72 atoms): 16 s on one shared H100.", "rev-vdW-DF2 force constants of an adsorbate by finite differences in our DFT code, 2 runs (72 atoms): 1,269 to 1,591 s each on 16 vCPUs (Intel Xeon)."]}